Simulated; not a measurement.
{"formula": "K2PdSe10", "space_group": "Pbam", "property": "relaxed structure and ground state", "method": {"name": "vdW-DF-cx", "program": "VASP 6.6.1", "in_general": "The crystal is relaxed with density functional theory in VASP, a plane-wave PAW code, using vdW-DF-cx, a nonlocal van der Waals functional, with spin. DFT starts from a learned potential's guess (PET-MAD or PET-OMat) where that lies near the starting structure, and from the starting structure too where the guess goes far. A few collinear magnetic orders are tried wherever a moment survives, and the relaxation keeps the starting symmetry unless such an order lowers it. All this is at 0 K, for perfectly ordered crystals, without zero-point energy, spin–orbit coupling or a Hubbard U. VASP gives the energies, forces and stresses, and our own optimiser moves the atoms and the cell, with the stress corrected for the finite cutoff."}, "structure": {"cell": {"a": 8.192, "b": 16.273, "c": 10.985}, "sites": [["K", "4g", 0.2231, 0.126, 0], ["K", "4h", 0.2339, 0.3875, 0.5], ["Pd", "4e", 0, 0, 0.252], ["Se", "4g", 0.1489, 0.4155, 0], ["Se", "4h", 0.1639, 0.1754, 0.5], ["Se", "8i", 0.0308, 0.8513, 0.2365], ["Se", "8i", 0.154, 0.6544, 0.3309], ["Se", "8i", 0.1949, 0.3245, 0.1678], ["Se", "8i", 0.2031, 0.5152, 0.266]], "relaxed_in": "vdW-DF-cx", "starting_structure": "a measured one from the Crystallography Open Database", "before_relaxation": {"space_group": "Pbam", "cell": {"a": 8.293, "b": 16.432, "c": 10.987}, "sites": [["K", "4g", 0.2224, 0.1256, 0], ["K", "4h", 0.2329, 0.3881, 0.5], ["Pd", "4e", 0, 0, 0.2515], ["Se", "4g", 0.1464, 0.4106, 0], ["Se", "4h", 0.1729, 0.1763, 0.5], ["Se", "8i", 0.0353, 0.8535, 0.2322], ["Se", "8i", 0.1555, 0.6524, 0.3329], ["Se", "8i", 0.1992, 0.3249, 0.1666], ["Se", "8i", 0.2083, 0.5175, 0.2692]]}}, "values": {"volume_Å3_per_atom": 28.16, "density_g_per_cm3": 4.42, "formation_energy_eV_per_atom": -0.368, "band_gap_eV": 0.52, "least_direct_gap_eV": 0.52, "magnetic_order": "none"}, "measured": ["The calculation began from the structure of COD 8107492 (Kim, Zeitschrift für Kristallographie - New Crystal Structures, 2023, doi:10.1515/ncrs-2023-0081)."], "notes_on_the_results": {"notes": ["Relaxed K₂PdSe₁₀: space group Pbam, 52 atoms in the primitive cell, 28.16 Å³ per atom, 4.42 g/cm³", "Neighbours: K1 and K2 have 10 Se at 3.31 to 3.80 Å [2 more Se at 4.32 to 4.36 Å]. Pd has 4 Se (2 at 2.44 and 2 at 2.45 Å) [PdSe₄ square]. Se1, Se2, Se4 and Se5 have 2 Se at 2.39 to 2.41 Å (101 to 106° apart) and 2 K at 3.50 to 3.80 Å. Se3 and Se6 have 1 Se at 2.41 Å, 1 Pd at 2.44 to 2.45 Å (Se–Se–Pd 106 to 107°) and 2 K at 3.31 to 3.53 Å. The shortest K–Pd distance is 3.90 Å.", "DFT ends in this structure both from the starting structure and from a learned potential's guess.", "Formation energy: −0.368 eV per atom, from bcc K (space group Im-3m), fcc Pd (space group Fm-3m) and trigonal Se (space group P3_121).", "Magnetism: no moments survive from a start with parallel spins.", "Band gap (vdW-DF-cx): 0.52 eV, direct, at Γ."]}, "run_times": {"this_calculation": ["The learned potential PET-MAD, first guess at the structure, which DFT may not use (52 atoms): 24 s on 4 vCPUs (AMD EPYC).", "VASP, vdW-DF-cx single point, 5 runs (52 atoms): from 7.2 min (4 k-points, spin-polarised, light settings) to 29 min (32 k-points) on 32 vCPUs, summing to 71 min.", "The learned potential PET-OMat, finite-difference Hessian to precondition DFT's relaxation, 2 runs (52 atoms): 16 to 20 s each on 4 vCPUs (AMD EPYC).", "VASP, vdW-DF-cx relaxation, 2 runs (52 atoms): 17 min (4 k-points, 4 steps) and 33 min (8 k-points, 6 steps) on 32 vCPUs (AMD EPYC).", "VASP, vdW-DF-cx single point with band energies (52 atoms, 16 k-points, bands at 40 k-points): 25 min on 32 vCPUs (AMD EPYC).", "Together these used 78 vCPU-hours."]}}